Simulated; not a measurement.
{"formula": "Fe10O11", "space_group": "P-1", "property": "band gap", "method": {"name": "HSE06, without phonons or spin–orbit coupling", "program": "dft", "known_error": "In our tests on 44 magnetic insulators of 3d metals, HSE06 missed the measured gap, mostly an edge of absorption, by 0.7 eV on average, and was usually too wide."}, "notes": ["Those differ slightly, which adds to the error of any difference between the runs, and can by itself fail a check.", "The remaining notes are on the crystal's structure and ground state.", "r²SCAN+U can choose the wrong magnetic order, or give one to a crystal that really has none."], "caution": "The crystal's structure or ground state is in some doubt; see the notes after the results.", "structure": {"cell": {"a": 6.68, "b": 6.841, "c": 10.635, "alpha": 97.2, "beta": 103.52, "gamma": 108.25}, "sites": [["Fe", "1a", 0, 0, 0], ["Fe", "1b", 0, 0, 0.5], ["Fe", "2i", 0.082, 0.4416, 0.1353], ["Fe", "2i", 0.0914, 0.4642, 0.6416], ["Fe", "2i", 0.1675, 0.9157, 0.2763], ["Fe", "2i", 0.2627, 0.3609, 0.4033], ["Fe", "2i", 0.2736, 0.3484, 0.91], ["Fe", "2i", 0.3529, 0.8157, 0.5495], ["Fe", "2i", 0.369, 0.8248, 0.0515], ["Fe", "2i", 0.4429, 0.2581, 0.6867], ["Fe", "2i", 0.4694, 0.2695, 0.1853], ["O", "2i", 0.027, 0.7178, 0.5485], ["O", "2i", 0.0629, 0.739, 0.0756], ["O", "2i", 0.1321, 0.1843, 0.7024], ["O", "2i", 0.1514, 0.171, 0.1971], ["O", "2i", 0.2378, 0.6537, 0.3366], ["O", "2i", 0.2265, 0.608, 0.8395], ["O", "2i", 0.3184, 0.0856, 0.4675], ["O", "2i", 0.3456, 0.1189, 0.9941], ["O", "2i", 0.397, 0.5294, 0.1183], ["O", "2i", 0.428, 0.5547, 0.6224], ["O", "2i", 0.4785, 0.0094, 0.2516]], "relaxed_in": "r²SCAN+U (U = 2.5 eV on Fe)", "starting_structure": "a calculated one from the Materials Project"}, "values": {"band_gap_eV": 1.69, "gap_type": null, "least_direct_gap_eV": null, "sizes_of_the_largest_moments_within_atomic_spheres_μB": {"Fe": 3.99, "O": 0.18}}, "ground_state": {"method": "r²SCAN+U", "program": "dft", "energy_above_hull_meV_per_atom": 41, "band_gap_eV": 1.21, "magnetic_order": "antiferromagnetic"}, "notes_on_the_results": {"notes": ["Whether the gap is direct is left open, since the calculated cell, of 84 atoms, is nearly 44 copies of a smaller one, whose bands it folds together.", "The remaining notes are on the crystal's structure and ground state.", "The lowest calculated mixture of competing phases rests on the fitted energy of Fe, with which that metal's compounds are usually off by 0.1 eV for each of its atoms, and seldom by over 0.3. Alloys and other metal-rich compounds of Fe are left out in r²SCAN+U, and one of them might lower the mixture."]}, "run_times": {"this_property": ["HSE06 single point with band energies (84 atoms, 6 k-points, bands at 3 k-points, spin-polarised): 3.8 min on 32 vCPUs (AMD EPYC).", "PBEsol+U single point, 2 runs (84 atoms, 4 k-points, spin-polarised): 28 to 32 s each on 16 vCPUs (AMD EPYC).", "PBEsol+U search for the lowest filling of the orbitals (84 atoms, 4 k-points, spin-polarised, light settings): 14 min on 16 vCPUs (AMD EPYC).", "HSE06 single point with band energies (84 atoms, 6 k-points, bands at 3 k-points, spin-polarised): 3.5 h on 32 vCPUs (AMD EPYC).", "Together these used 117 vCPU-hours."]}}